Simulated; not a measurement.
{"formula": "Nb5GaSn2", "space_group": "I4/mcm", "property": "electric field gradients and quadrupole couplings", "method": {"name": "r²SCAN", "program": "dft", "known_error": "In our tests on 74 crystals, 83 quadrupole couplings of various elements lay typically 10% from the measured ones, and within 25% four times in five, though small ones can be far off."}, "notes": ["The gradients are for atoms at rest. Vzz is the tensor's principal value of largest size. A coupling is the size of eQVzz/h, for the isotope's tabulated quadrupole moment Q (Stone, IAEA, INDC(NDS)-0833, 2021). A site's number counts its element's sites in the structure's order.", "Spin–orbit coupling is left out, which can move the gradients at and beside Sn. In our tests it moved some heavy elements' by next to nothing, and Bi's in Bi₂Se₃ by over half."], "caution": "Some of these results are doubtful; see the notes after them.", "structure": {"cell": {"a": 10.675, "c": 5.154}, "sites": [["Nb", "4b", 0, 0.5, 0.25], ["Nb", "16k", 0.0711, 0.217, 0], ["Ga", "4a", 0, 0, 0.25], ["Sn", "8h", 0.1685, 0.6685, 0]], "relaxed_in": "r²SCAN", "starting_structure": "a measured one from the Crystallography Open Database"}, "values": {"sites": {"Nb1": {"Vzz_1e21_V_per_m2": null}, "Nb2": {"Vzz_1e21_V_per_m2": -3.15, "asymmetry": 0.49, "isotope": "93Nb", "quadrupole_coupling_size_MHz": 24.4, "highest_NQR_line_MHz": 3.99}, "Ga": {"Vzz_1e21_V_per_m2": 4.89, "asymmetry": 0.0, "Vzz_axis": "along c (towards a neighbouring Ga)", "isotope": "69Ga", "quadrupole_coupling_size_MHz": 20.2, "highest_NQR_line_MHz": 10.1}, "Sn": {"Vzz_1e21_V_per_m2": 10.5, "asymmetry": 0.09}}}, "ground_state": {"method": "r²SCAN", "program": "dft", "energy_above_hull_meV_per_atom": 0, "magnetic_order": "none"}, "notes_on_the_results": {"notes": ["In 10²¹ V/m², Vzz comes out as +2.43 (asymmetry 0.00) at Nb1. That isn't given as a value, since it changes much with the k-points.", "By Löwdin's projections, Ga's p orbital along the axis of Vzz holds 0.73 electrons, and the two across it 0.88 each on average. These counts move charge from anions to cations, so they compare only between sites with like neighbours, and to about 0.03 electron. In our tests an imbalance of under 0.2 electron followed the gradient poorly.", "At Nb2 and Sn, a coarser mesh of k-points may change the gradient by up to a quarter, or by 0.04 × 10²¹ V/m² where it is small."]}, "run_times": {"this_property": ["r²SCAN single point with electric field gradients (16 atoms, 648 k-points): 15 s on 16 vCPUs (AMD EPYC).", "r²SCAN single point with electric field gradients (16 atoms, 320 k-points): 21 s on 4 vCPUs (AMD EPYC).", "r²SCAN single point (16 atoms, 320 k-points): 41 s on 4 vCPUs (AMD EPYC).", "Together these used 8.1 vCPU-minutes."]}}